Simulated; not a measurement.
{"formula": "LaPtCrO6", "space_group": "P-31c", "property": "refractive index and optical absorption", "method": {"name": "r²SCAN by independent particles, moved to HSE06's gap, without excitons, local fields, phonons or spin–orbit coupling", "program": "dft", "known_error": "In our test on PbTe, whose gap spin–orbit coupling nearly closes, this method falsely made it a solar cell of 28% efficiency."}, "notes": ["Spin–orbit coupling, which is left out, may change the gap and this spectrum.", "The onsets share the error of HSE06's gap. In our tests on 44 magnetic insulators of 3d metals, HSE06 missed the measured gap, mostly an edge of absorption, by 0.7 eV on average, and was usually too wide.", "Coordinates of k are in the reciprocal axes of the conventional cell.", "The remaining notes are on the crystal's structure and ground state.", "The ground state's two gaps alone don't show whether spin–orbit coupling has inverted the bands.", "With spin–orbit coupling a gap in r²SCAN is usually too narrow, unless the bands are inverted, so it needn't be nearer the real one than the gap without.", "r²SCAN can choose the wrong magnetic order, or give one to a crystal that really has none."], "caution": "Some of these results are doubtful; see the notes after them.", "values": {"refractive_index_at_long_wavelengths": 3.08, "electronic_permittivity": 9.5, "refractive_index_at_589_nm": 1.83, "refractive_index_at_589_nm_by_polarisation": {"across c": 1.63, "along c": 2.23}, "birefringence_at_long_wavelengths": 0.756, "birefringence_at_589_nm": 0.602, "abbe_number": null, "onset_of_direct_absorption_at_1_per_μm_eV": 1.07, "onset_above_band_gap_eV": 0.05, "onset_of_direct_absorption_at_10_per_μm_eV": 1.13, "direct_absorption_at_589_nm_per_μm": 11, "efficiency_of_an_ideal_solar_cell_0.5_μm_thick_by_direct_absorption_percent": 29.5}, "structure": {"cell": {"a": 5.136, "c": 10.213}, "sites": [["La", "2b", 0, 0, 0], ["Pt", "2c", "1/3", "2/3", 0.25], ["Cr", "2d", "2/3", "1/3", 0.25], ["O", "12i", 0.0152, 0.3847, 0.6461]], "relaxed_in": "r²SCAN", "starting_structure": "a calculated one from the Open Quantum Materials Database"}, "ground_state": {"method": "r²SCAN", "program": "dft", "energy_above_hull_meV_per_atom": 104, "magnetic_order": "antiferromagnetic", "kind_of_order_is_decided_in_this_method": false}, "notes_on_the_results": {"notes": ["Spin–orbit coupling takes much of r²SCAN's gap, so this spectrum, which lacks it, may be far from the real one.", "Every transition is moved up by 0.67 eV, which makes the least direct gap 1.07 eV, as in HSE06. The band gap in HSE06 is 1.01 eV, and without phonons nothing is absorbed between the two.", "The transition across r²SCAN's least direct gap, at a point near k = (0.67, −0.33, 0.33), is weak: its Kane energy 2|p|²/m is 0.24 eV, as a mean over polarisations (0.37 across c and 0.00 along c). No transition at that point up to 3.0 eV higher has a mean Kane energy of 1 eV. But absorption is strong just above that gap, so the transition across the least direct gap doesn't describe the edge.", "Some polarisation reaches 1 per μm at 1.07 eV, and at 1.19 eV all of them do, a spread of 0.13 eV. By axis, it is first reached at 1.07 eV across c and 1.19 eV along c.", "Up to 8 eV, the mean ε₂, smoothed, has peaks of 14 at 1.5 eV, 4.3 at 3.2 eV and 7.7 at 5.9 eV.", "Light of 589 nm lies above the direct gap, so the index there is the real part of a complex one, which we haven't tested and which can change fast with the wavelength. The mean index rises by 1.2501 from 656 to 486 nm, for an Abbe number of 0.7, which doesn't count, since the crystal absorbs at or near those wavelengths.", "Sunlight (AM1.5G) offers 47.6 mA/cm² above the band gap of 1.01 eV, of which a film 500 nm thick on a mirror, with no reflection at its front, absorbs 44.5 by direct transitions. With only the radiative loss of a perfect absorber with that gap, a film's efficiency would be 29.5%. That is as uncertain as the absorption near the edge.", "The shift exceeds the gap that it corrects, so the strength of the absorption near the edge is uncertain. Where that absorption is strong, the index is uncertain too, even at long wavelengths. In a magnet one shift for all transitions is crude, and those within an ion's own shell, which colour many such crystals, are missing. If p, d or f levels of Pt form a band edge, spin–orbit coupling mixes them, which can brighten a weak or forbidden transition, though not one that parity forbids, and can shrink the spread between polarisations. r²SCAN misplaces the f levels of La, so the transitions from or to them are unreliable.", "HSE06 can hold up moments and open a false gap in a compound of a 4d or 5d metal that is really a metal, as many ruthenates and molybdates are.", "The remaining notes are on the crystal's structure and ground state.", "The magnetic order is undecided, since the lowest states are too close to rank with confidence.", "The gap depends on the order: in r²SCAN and on the same k-points, another state, with a net moment of 1.0 μB per formula unit, has a gap that is 0.22 eV narrower.", "Without a U, the gap in r²SCAN of a compound with moments on an open d shell can be several times too narrow."]}, "run_times": {"this_property": ["HSE06 single point with band energies (18 atoms, 32 k-points, bands at 5 k-points, spin-polarised): 91 s on 16 vCPUs (AMD EPYC).", "r²SCAN single point with independent-particle optics, 2 runs (18 atoms, 256 k-points, spin-polarised): 45 s (1 k-point for the optics, 65 empty bands) and 9.1 min (96 empty bands) on 16 vCPUs (AMD EPYC).", "Together these used 3.0 vCPU-hours."]}}